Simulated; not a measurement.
{"material": "amorphous Ta₀.₆Y₀.₄O₂.₁ on monolayer MoTe₂", "family": "amorphous insulators on monolayer channels", "design": {"channel": "MoTe2", "host": "Ta", "guest": "Y", "share": 0.4, "nitrogen": 0}, "what": "one periodic stack of amorphous Ta₀.₆Y₀.₄O₂.₁ and monolayer MoTe₂, with two interfaces", "formula": "Mo12Ta25Y17H8O92Te24", "method": "A stack is periodic, with one perfect trigonal prismatic sheet of 12 formula units between the two faces of a film of the insulator. The film was melted and quenched alone by the learned potential PET-MAD, with every mass set to 25 u, and four hydrogens on each face, which extra anions balance (two H₂O in an oxide). Restraints kept it within 21 Å, the anions apart, and each hydrogen on an anion near its face. That potential, with D3's dispersion, laid the sheet on the film and set the stack's height. Then r²SCAN+rVV10 relaxed its atoms for up to about eight steps at Γ, and r²SCAN at one other k-point lined up the sheet and the film's middle by the potentials at their atoms. The insulator's edges are medians over 6 cells of the glass alone, which PET-MAD quenched and r²SCAN relaxed. They are from PBE0 with 1/ε∞ of exact exchange, in one snapshot of PET-MAD's zero-point and 300 K vibrations. The sheet is cut from the 2H crystal, as r²SCAN+rVV10 relaxes that. Its edges are the free sheet's in HSE06, each moved as spin–orbit coupling moves r²SCAN's. The code is our DFT code, but for the crystal, the spin–orbit shifts and the glass's ε∞, which are VASP's.", "check_against_measurements": {"summary": "This method failed its check, against 20 barriers for holes by photoemission on MoS₂ and WS₂ of one or more layers. A change of insulator was 1.31 eV off (root mean square), where 0.5 was allowed and predicting no change gives 1.28. The values were 1.0 eV off, and the worst, one each of TiO₂ and ZnO, 2.5 eV. Three changes of channel on silica were 0.95 eV off, against 0.57. Six conduction edges by internal photoemission were from 0.4 eV too low to 1.4 eV too high. These figures are from before hydrogen was tethered to the anions in the melt. The channel's gap, which the barrier for electrons subtracts, is unchecked, as are the density, the permittivity and the bonds.", "properties": {}}, "caveats": ["The barriers rest on the dipoles of the film's faces, which the potential and the assumed amount of hydrogen set, and the standard errors leave that out. The potential feels no long-range field, and nothing keeps a film unpolarised. So a stack's barriers are for the film's middle, between faces whose own can differ by 2 eV. An insulator that is grown on a sheet may meet it quite differently, and its screening of the sheet's gap isn't included.", "A stack has a gap if r²SCAN gives it over 0.3 eV at its one k-point. The others are averaged in, and the mean is unsound if they are the majority.", "By our own rule, a cell is partly crystallised if its cations' strongest Bragg peak is over half a perfect crystal's. Glassy ones have 0.15 to 0.4 of it, and some lie between.", "The hybrid's gaps of these glasses can miss those of real films by about 2 eV either way. Silica's is 9.9 eV against a measured 8.9 (Afanas'ev and Stesmans, 2000).", "The quick quench leaves defects in some films, such as molecules of water, or silicon with under four anions."], "this_stack": {"electron_barrier_ev": 1.0, "hole_barrier_ev": 3.384, "r2scan_gap_at_one_k_point_ev": 1.496}, "mean_of_all_stacks": {"electron_barrier_ev": 1.229, "hole_barrier_ev": 3.156, "percent_with_a_gap": 100.0}, "partly_crystallised": false, "strongest_bragg_peak_of_the_cations": 0.268, "closest_pair_across_without_hydrogen": {"atoms": "Te–O", "angstrom": 2.81}, "hydrogens_on_no_anion": 0, "oxygens_with_two_or_more_hydrogens": 1, "quench_ps": 14.1, "structure_from_learned_potential": {"lattice_angstrom": [[12.271, 0.0, 0.0], [-6.135, 10.627, 0.0], [0.0, 0.0, 24.775]], "sites_fractional": [["Mo", 0.1678, 0.6963, 0.062], ["Te", 0.8361, 0.3643, 0.9883], ["Te", 0.8331, 0.3618, 0.1336], ["Mo", 0.3325, 0.0278, 0.0604], ["Te", 0.0009, 0.6965, 0.9897], ["Te", 0.0008, 0.6958, 0.1347], ["Mo", 0.1676, 0.1957, 0.0622], ["Te", 0.8344, 0.8629, 0.9895], ["Te", 0.8333, 0.8629, 0.1347], ["Mo", 0.3346, 0.5298, 0.0618], ["Te", 0.0007, 0.1963, 0.9895], ["Te", 0.0006, 0.1959, 0.1342], ["Mo", 0.5008, 0.8633, 0.0609], ["Te", 0.1684, 0.5301, 0.989], ["Te", 0.1681, 0.53, 0.1343], ["Mo", 0.5013, 0.3667, 0.0616], ["Te", 0.1642, 0.0277, 0.9897], ["Te", 0.1687, 0.0289, 0.1347], ["Mo", 0.6679, 0.6965, 0.0618], ["Te", 0.3335, 0.3627, 0.9893], ["Te", 0.334, 0.3631, 0.1347], ["Mo", 0.8335, 0.0295, 0.0618], ["Te", 0.501, 0.6955, 0.9888], ["Te", 0.5014, 0.6974, 0.1339], ["Mo", 0.6693, 0.1963, 0.0597], ["Te", 0.3331, 0.861, 0.9885], ["Te", 0.3345, 0.8635, 0.1337], ["Mo", 0.834, 0.5297, 0.0617], ["Te", 0.5007, 0.2, 0.9894], ["Te", 0.5019, 0.1962, 0.1301], ["Mo", 0.0002, 0.8624, 0.0627], ["Te", 0.668, 0.5304, 0.9889], ["Te", 0.6684, 0.5306, 0.1347], ["Mo", 0.0015, 0.3635, 0.0618], ["Te", 0.6679, 0.0286, 0.9879], ["Te", 0.6666, 0.0301, 0.1334], ["O", 0.2579, 0.1014, 0.8662], ["O", 0.4445, 0.0627, 0.2414], ["Ta", 0.2652, 0.9266, 0.7488], ["Ta", 0.432, 0.1667, 0.6339], ["O", 0.4589, 0.3945, 0.7712], ["O", 0.1605, 0.1805, 0.7713], ["O", 0.8427, 0.3712, 0.4112], ["O", 0.3708, 0.7186, 0.4569], ["O", 0.0845, 0.4987, 0.6534], ["Ta", 0.3582, 0.5355, 0.3507], ["O", 0.7592, 0.1156, 0.7739], ["O", 0.7179, 0.1867, 0.4899], ["O", 0.7132, 0.7919, 0.2989], ["O", 0.9833, 0.2971, 0.5133], ["Y", 0.164, 0.7258, 0.3491], ["O", 0.6051, 0.6023, 0.6705], ["O", 0.7737, 0.8727, 0.6412], ["Ta", 0.4417, 0.2648, 0.4493], ["O", 0.5083, 0.2996, 0.248], ["O", 0.2917, 0.9107, 0.8242], ["O", 0.9549, 0.842, 0.2577], ["O", 0.4311, 0.5666, 0.7281], ["O", 0.652, 0.0379, 0.6673], ["O", 0.6071, 0.9508, 0.3317], ["O", 0.9322, 0.3001, 0.8417], ["Ta", 0.2185, 0.6931, 0.4887], ["O", 0.5877, 0.2186, 0.6903], ["O", 0.3611, 0.9003, 0.3536], ["O", 0.1122, 0.2584, 0.4285], ["Y", 0.0139, 0.3033, 0.6151], ["O", 0.4895, 0.0493, 0.897], ["Y", 0.8094, 0.9769, 0.3435], ["Ta", 0.1083, 0.066, 0.8278], ["O", 0.5417, 0.7269, 0.3853], ["O", 0.3238, 0.6724, 0.3421], ["O", 0.1159, 0.9986, 0.3911], ["O", 0.6108, 0.5911, 0.4276], ["O", 0.1287, 0.5135, 0.4547], ["O", 0.8574, 0.5936, 0.4384], ["O", 0.2795, 0.6324, 0.7932], ["O", 0.2345, 0.7692, 0.7263], ["Y", 0.9826, 0.2085, 0.7661], ["O", 0.3177, 0.6469, 0.6693], ["Y", 0.5476, 0.3715, 0.3287], ["O", 0.3119, 0.9858, 0.6732], ["Ta", 0.1494, 0.3796, 0.4797], ["Ta", 0.6933, 0.5272, 0.4755], ["Ta", 0.8464, 0.5001, 0.3694], ["O", 0.867, 0.0936, 0.6087], ["O", 0.5677, 0.6152, 0.8285], ["O", 0.9814, 0.0244, 0.4862], ["Y", 0.3601, 0.3557, 0.567], ["O", 0.6649, 0.9609, 0.5404], ["Y", 0.666, 0.1732, 0.4023], ["O", 0.0434, 0.0177, 0.5976], ["Y", 0.3434, 0.8327, 0.6344], ["O", 0.909, 0.6576, 0.5919], ["Ta", 0.5371, 0.2894, 0.7544], ["O", 0.7445, 0.3322, 0.7631], ["O", 0.4989, 0.4114, 0.4963], ["O", 0.2827, 0.1928, 0.4874], ["O", 0.3197, 0.8177, 0.5423], ["Y", 0.0606, 0.8453, 0.6045], ["Y", 0.8718, 0.3944, 0.5004], ["O", 0.3208, 0.4325, 0.6406], ["Y", 0.9953, 0.8425, 0.4411], ["Ta", 0.8564, 0.5086, 0.7407], ["O", 0.716, 0.6491, 0.5248], ["O", 0.99, 0.5496, 0.3328], ["O", 0.5446, 0.9617, 0.4338], ["Ta", 0.727, 0.1837, 0.7161], ["Y", 0.2868, 0.3367, 0.7198], ["O", 0.0243, 0.14, 0.8547], ["O", 0.9563, 0.8991, 0.8271], ["O", 0.8131, 0.8247, 0.3958], ["Ta", 0.1874, 0.5736, 0.7273], ["O", 0.2368, 0.3922, 0.3194], ["Ta", 0.9135, 0.8358, 0.7555], ["O", 0.8057, 0.1011, 0.4039], ["O", 0.3334, 0.4845, 0.4216], ["O", 0.0682, 0.5926, 0.5369], ["O", 0.1437, 0.2498, 0.5506], ["O", 0.1393, 0.7312, 0.6273], ["Y", 0.1728, 0.201, 0.3578], ["O", 0.4317, 0.085, 0.7671], ["Ta", 0.404, 0.0812, 0.8485], ["O", 0.1578, 0.7616, 0.4393], ["Ta", 0.5811, 0.5761, 0.7545], ["O", 0.473, 0.1347, 0.4626], ["O", 0.0163, 0.5292, 0.7517], ["O", 0.4777, 0.0575, 0.5967], ["O", 0.6195, 0.3705, 0.4182], ["Ta", 0.4819, 0.8467, 0.3773], ["O", 0.0021, 0.0471, 0.3156], ["O", 0.7286, 0.3494, 0.3214], ["Y", 0.8396, 0.0974, 0.488], ["O", 0.5237, 0.3383, 0.6085], ["O", 0.1552, 0.4086, 0.7419], ["O", 0.8482, 0.5079, 0.6673], ["Ta", 0.3627, 0.0325, 0.3078], ["O", 0.5031, 0.5791, 0.5766], ["O", 0.5063, 0.5366, 0.3243], ["Ta", 0.4536, 0.6073, 0.6459], ["O", 0.6724, 0.4801, 0.7439], ["Y", 0.5165, 0.0179, 0.5155], ["O", 0.5282, 0.2584, 0.8292], ["O", 0.1152, 0.9223, 0.5202], ["O", 0.3924, 0.2302, 0.7025], ["O", 0.7373, 0.7421, 0.7549], ["O", 0.0054, 0.7733, 0.3587], ["Ta", 0.678, 0.6857, 0.3568], ["Ta", 0.9973, 0.5623, 0.6101], ["Ta", 0.9479, 0.0201, 0.6586], ["O", 0.2464, 0.0929, 0.3036], ["O", 0.8898, 0.2641, 0.6924], ["O", 0.8974, 0.3894, 0.5882], ["Ta", 0.1264, 0.0859, 0.5278], ["O", 0.0666, 0.1933, 0.6742], ["O", 0.3767, 0.2813, 0.3834], ["O", 0.9721, 0.8709, 0.679], ["O", 0.294, 0.1471, 0.592], ["Y", 0.6956, 0.5418, 0.603], ["Ta", 0.6821, 0.9439, 0.6155], ["O", 0.7252, 0.4374, 0.5295], ["O", 0.2961, 0.4804, 0.5222], ["O", 0.5193, 0.7933, 0.6236], ["O", 0.7373, 0.567, 0.339], ["Ta", 0.0695, 0.9243, 0.3162], ["O", 0.4941, 0.1565, 0.3481], ["O", 0.9137, 0.0024, 0.7365], ["O", 0.1255, 0.9453, 0.7617], ["O", 0.9116, 0.6777, 0.7624], ["Y", 0.4769, 0.6163, 0.4818], ["O", 0.1901, 0.8722, 0.29], ["H", 0.4809, 0.1568, 0.2362], ["H", 0.8682, 0.8232, 0.2575], ["H", 0.7538, 0.351, 0.2844], ["H", 0.4644, 0.3223, 0.2223], ["H", 0.9467, 0.2513, 0.8689], ["H", 0.3101, 0.5874, 0.8133], ["H", 0.6233, 0.6979, 0.8426], ["H", 0.8416, 0.2615, 0.8389]]}, "structure_after_r2scan": {"lattice_angstrom": [[12.271, 0.0, 0.0], [-6.135, 10.627, 0.0], [0.0, 0.0, 24.775]], "sites_fractional": [["Mo", 0.137, 0.6775, 0.0604], ["Te", 0.7876, 0.3448, 0.9839], ["Te", 0.7849, 0.3421, 0.1364], ["Mo", 0.2689, 0.9925, 0.0591], ["Te", 0.9536, 0.6773, 0.9951], ["Te", 0.9541, 0.6758, 0.1271], ["Mo", 0.1382, 0.178, 0.0607], ["Te", 0.7882, 0.8441, 0.9855], ["Te", 0.788, 0.8439, 0.1377], ["Mo", 0.2706, 0.4939, 0.0608], ["Te", 0.9543, 0.1784, 0.9954], ["Te", 0.9557, 0.1787, 0.1272], ["Mo", 0.4537, 0.8615, 0.0598], ["Te", 0.1205, 0.5106, 0.9849], ["Te", 0.1208, 0.5117, 0.1365], ["Mo", 0.4538, 0.3638, 0.0602], ["Te", 0.116, 0.0086, 0.985], ["Te", 0.1223, 0.0108, 0.1365], ["Mo", 0.6382, 0.6778, 0.0614], ["Te", 0.2866, 0.3443, 0.9841], ["Te", 0.2875, 0.3445, 0.1368], ["Mo", 0.7737, 0.9945, 0.0616], ["Te", 0.4547, 0.6773, 0.9951], ["Te", 0.4538, 0.6785, 0.1263], ["Mo", 0.6379, 0.1776, 0.0589], ["Te", 0.287, 0.8428, 0.9833], ["Te", 0.2868, 0.844, 0.136], ["Mo", 0.7702, 0.4936, 0.0608], ["Te", 0.4528, 0.1803, 0.9941], ["Te", 0.4533, 0.1782, 0.1221], ["Mo", 0.9536, 0.8591, 0.0618], ["Te", 0.6217, 0.5125, 0.9846], ["Te", 0.6207, 0.5108, 0.137], ["Mo", 0.9533, 0.361, 0.061], ["Te", 0.6244, 0.0094, 0.9847], ["Te", 0.6215, 0.0111, 0.1356], ["O", 0.2689, 0.1032, 0.8684], ["O", 0.4554, 0.039, 0.2383], ["Ta", 0.2831, 0.9284, 0.7506], ["Ta", 0.4477, 0.1677, 0.6345], ["O", 0.4709, 0.3967, 0.7708], ["O", 0.1688, 0.1753, 0.7711], ["O", 0.8551, 0.3881, 0.4113], ["O", 0.3881, 0.7194, 0.4753], ["O", 0.0915, 0.497, 0.6551], ["Ta", 0.3776, 0.5564, 0.3524], ["O", 0.7709, 0.1147, 0.7756], ["O", 0.7289, 0.1927, 0.4885], ["O", 0.7282, 0.8044, 0.2968], ["O", 0.9907, 0.2941, 0.5142], ["Y", 0.1862, 0.7515, 0.3462], ["O", 0.6157, 0.5999, 0.6729], ["O", 0.7824, 0.8709, 0.6381], ["Ta", 0.4521, 0.2718, 0.449], ["O", 0.4701, 0.256, 0.2617], ["O", 0.3067, 0.9143, 0.8258], ["O", 0.9665, 0.8571, 0.2588], ["O", 0.4441, 0.5716, 0.7297], ["O", 0.6589, 0.0324, 0.6696], ["O", 0.6303, 0.9759, 0.3239], ["O", 0.9515, 0.3055, 0.8416], ["Ta", 0.2303, 0.6985, 0.4922], ["O", 0.6007, 0.2206, 0.6906], ["O", 0.3845, 0.9265, 0.3447], ["O", 0.1309, 0.2688, 0.4289], ["Y", 0.0215, 0.3021, 0.6161], ["O", 0.5039, 0.0554, 0.8986], ["Y", 0.8241, 0.9927, 0.3391], ["Ta", 0.1198, 0.066, 0.8297], ["O", 0.555, 0.7442, 0.3784], ["O", 0.3402, 0.6937, 0.3439], ["O", 0.1233, 0.0166, 0.3896], ["O", 0.6248, 0.6061, 0.427], ["O", 0.1411, 0.5167, 0.4617], ["O", 0.8713, 0.6127, 0.436], ["O", 0.2865, 0.6266, 0.794], ["O", 0.2539, 0.7711, 0.7278], ["Y", 0.9916, 0.2045, 0.7673], ["O", 0.3248, 0.6415, 0.6694], ["Y", 0.5623, 0.3835, 0.3294], ["O", 0.3368, 0.9894, 0.675], ["Ta", 0.1601, 0.3798, 0.4831], ["Ta", 0.7071, 0.5373, 0.4729], ["Ta", 0.8659, 0.5183, 0.3679], ["O", 0.8737, 0.0933, 0.6103], ["O", 0.5806, 0.6205, 0.8293], ["O", 0.9907, 0.0324, 0.4861], ["Y", 0.3726, 0.353, 0.5687], ["O", 0.6701, 0.9631, 0.5402], ["Y", 0.6789, 0.1862, 0.4018], ["O", 0.0524, 0.0167, 0.5963], ["Y", 0.3518, 0.8293, 0.6369], ["O", 0.915, 0.6592, 0.5955], ["Ta", 0.5498, 0.291, 0.756], ["O", 0.7518, 0.3287, 0.7648], ["O", 0.5124, 0.4181, 0.4962], ["O", 0.2964, 0.1993, 0.49], ["O", 0.3172, 0.8291, 0.5468], ["Y", 0.0735, 0.8458, 0.6017], ["Y", 0.8832, 0.3965, 0.5011], ["O", 0.333, 0.4301, 0.6426], ["Y", 0.0008, 0.8576, 0.4381], ["Ta", 0.8663, 0.5063, 0.7429], ["O", 0.7226, 0.6565, 0.5231], ["O", 0.0125, 0.5679, 0.3342], ["O", 0.5536, 0.9677, 0.4288], ["Ta", 0.7353, 0.1798, 0.7177], ["Y", 0.2974, 0.3324, 0.7209], ["O", 0.0349, 0.1404, 0.8545], ["O", 0.971, 0.8991, 0.826], ["O", 0.8248, 0.841, 0.3946], ["Ta", 0.1951, 0.5695, 0.7286], ["O", 0.253, 0.416, 0.3204], ["Ta", 0.9285, 0.8358, 0.7545], ["O", 0.8172, 0.1113, 0.4023], ["O", 0.3536, 0.503, 0.4222], ["O", 0.0757, 0.6026, 0.5395], ["O", 0.1515, 0.2502, 0.553], ["O", 0.1447, 0.73, 0.6327], ["Y", 0.187, 0.2214, 0.3536], ["O", 0.4508, 0.0879, 0.7696], ["Ta", 0.417, 0.0858, 0.8511], ["O", 0.1887, 0.7706, 0.4369], ["Ta", 0.5942, 0.5788, 0.7565], ["O", 0.4883, 0.1446, 0.4623], ["O", 0.0272, 0.5276, 0.7542], ["O", 0.4976, 0.0668, 0.5945], ["O", 0.6297, 0.3818, 0.4172], ["Ta", 0.5016, 0.8704, 0.3667], ["O", 0.016, 0.0677, 0.3136], ["O", 0.7474, 0.3697, 0.3191], ["Y", 0.8436, 0.0979, 0.4861], ["O", 0.5375, 0.3401, 0.6088], ["O", 0.1651, 0.4053, 0.7419], ["O", 0.8592, 0.5032, 0.67], ["Ta", 0.3834, 0.0661, 0.3006], ["O", 0.5175, 0.5743, 0.5798], ["O", 0.5208, 0.547, 0.3248], ["Ta", 0.4634, 0.6051, 0.6489], ["O", 0.6868, 0.4829, 0.7487], ["Y", 0.5183, 0.0141, 0.513], ["O", 0.5373, 0.2628, 0.8308], ["O", 0.1203, 0.9244, 0.517], ["O", 0.4054, 0.2301, 0.7036], ["O", 0.7524, 0.7431, 0.7547], ["O", 0.0262, 0.7923, 0.3582], ["Ta", 0.6906, 0.6994, 0.3551], ["Ta", 0.004, 0.5633, 0.6124], ["Ta", 0.9564, 0.0184, 0.658], ["O", 0.2516, 0.1114, 0.3006], ["O", 0.8974, 0.2608, 0.6933], ["O", 0.9082, 0.3914, 0.5883], ["Ta", 0.1352, 0.089, 0.5276], ["O", 0.0758, 0.1909, 0.6741], ["O", 0.3881, 0.2906, 0.3835], ["O", 0.9857, 0.8734, 0.6778], ["O", 0.3055, 0.1456, 0.5947], ["Y", 0.7004, 0.5476, 0.601], ["Ta", 0.69, 0.944, 0.6151], ["O", 0.7421, 0.4499, 0.5269], ["O", 0.3097, 0.4729, 0.5239], ["O", 0.5285, 0.7895, 0.624], ["O", 0.7531, 0.5824, 0.3385], ["Ta", 0.0854, 0.9451, 0.3147], ["O", 0.5131, 0.1718, 0.3483], ["O", 0.9209, 0.9997, 0.7353], ["O", 0.141, 0.9442, 0.7604], ["O", 0.9263, 0.6787, 0.761], ["Y", 0.4925, 0.6178, 0.4881], ["O", 0.2102, 0.9006, 0.2887], ["H", 0.5013, 0.1154, 0.2171], ["H", 0.8776, 0.8309, 0.2578], ["H", 0.7763, 0.3643, 0.2835], ["H", 0.4262, 0.264, 0.2307], ["H", 0.9641, 0.2616, 0.8716], ["H", 0.3163, 0.5863, 0.8183], ["H", 0.6288, 0.7019, 0.846], ["H", 0.863, 0.2803, 0.8421]]}, "definitions": "The barrier for holes is the channel's valence edge less the insulator's, and that for electrons is the insulator's conduction edge less the channel's. By our own rule, the glass's valence edge passes over one filled level for every 20 anions, which in oxides usually puts it 0.2 to 0.7 eV under the highest, and with nitrogen can put it further. Its conduction edge passes over up to as many empty levels that are spread over fewer than ten atoms.", "run_times": ["r²SCAN and HSE06 on the channel in our DFT code, 2 runs (3 to 12 atoms): 17 to 235 s each on 16 vCPUs (AMD EPYC, Intel Xeon).", "melt, quench and vibrations of the glass with PET-MAD, 6 runs (99 atoms): 1,060 to 2,200 s each on 4 vCPUs (AMD EPYC, Intel Xeon).", "r²SCAN relaxation of the glass in our DFT code, 6 runs (99 atoms): 220 to 513 s each on 16 vCPUs (AMD EPYC, Intel Xeon).", "levels of the glass in our DFT code, once with HSE06 and twice with dielectric-dependent PBE0, 6 runs (99 atoms): 176 to 459 s each on 16 vCPUs (AMD EPYC, Intel Xeon).", "melt and quench of the film with PET-MAD, 16 runs (142 atoms): 1,502 to 2,616 s each on 4 vCPUs (AMD EPYC, Intel Xeon).", "relaxation of the sheet on the film with PET-MAD and D3, 16 runs (178 atoms): 366 to 840 s each on 4 vCPUs (AMD EPYC, Intel Xeon).", "r²SCAN+rVV10 relaxation of the stack in our DFT code, 16 runs (178 atoms): 103 to 316 s each on 16 vCPUs (AMD EPYC, Intel Xeon)."]}